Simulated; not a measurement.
{"formula": "C30H28CuN8O6S2", "space_group": "P-1", "property": "surface energy and band edges", "of": {"face": "(1 -1 1)", "termination": "H (out of C2H2), with H (out of CH) at 0.36 Å, O at 0.65 Å, half a plane of C4H6 at 1.10 Å, H at 1.54 Å, C (out of CH) at 1.77 Å, H at 1.87 Å, H2N at 1.97 Å, C2H (out of C2H2) at 2.11 Å and C at 2.30 Å beneath it as cut"}, "method": {"name": "r²SCAN+rVV10 on a slab, with HSE06 for the band edges that are marked so", "program": "dft", "known_error": "Magnets with a gap are untested, and on ten faces of other crystals ionisation energies were on average 0.8 eV too low in r²SCAN and 0.4 eV off in HSE06, and up to 1.7 and 1.1 too low."}, "notes": ["The slab was started in the crystal's magnetic order, and no other was tried at the face.", "The band edges are the crystal's own, and leave out the face's states in the gap.", "Layers, chains or molecules can stay where the learned potential left them, with forces under the limit, so the outer atoms' moves are unsure.", "The moments are sizes, for each element's outermost atoms, however deep those lie. Each is within a sphere whose radius is about 0.4 of its atom's shortest bond, so a change in that bond at the face changes the value by that alone.", "The cut isn't flat, but goes round some atoms.", "The cut breaks 1.4 Cu–O (2.44 Å) and 0.7 C–C (1.52 Å) bonds per nm², for the two new faces together.", "The slab's atoms weren't shaken in DFT, so any distortion that orders the orbitals at the face may have been missed. In our tests with a U on six faces whose ions have a choice of orbitals, shaking lowered two surface energies, by 12 and 23%.", "The slab is bare and stoichiometric. A learned potential (PET-OMat) chose its cut and starting positions, from which r²SCAN+rVV10 relaxed it, with its middle held. A reconstruction may have been missed.", "The remaining notes are on the crystal's structure and ground state.", "Without a U, the gap in r²SCAN+rVV10 of a compound with moments on an open d shell can be several times too narrow.", "r²SCAN+rVV10 can choose the wrong magnetic order, or give one to a crystal that really has none."], "caution": "Some of these results are doubtful; see the notes after them.", "structure": {"cell": {"a": 7.052, "b": 9.852, "c": 12.492, "alpha": 101.95, "beta": 106.86, "gamma": 106.79}, "sites": [["Cu", "1a", 0, 0, 0], ["C", "2i", 0.0098, 0.9836, 0.2335], ["C", "2i", 0.0237, 0.3352, 0.5238], ["C", "2i", 0.0128, 0.6548, 0.1295], ["C", "2i", 0.0373, 0.5014, 0.9487], ["C", "2i", 0.071, 0.0528, 0.683], ["C", "2i", 0.0761, 0.7057, 0.7173], ["C", "2i", 0.1357, 0.3561, 0.3612], ["C", "2i", 0.1854, 0.3757, 0.4812], ["C", "2i", 0.1862, 0.729, 0.5566], ["C", "2i", 0.2398, 0.7507, 0.6767], ["C", "2i", 0.2903, 0.106, 0.7118], ["C", "2i", 0.3283, 0.0814, 0.9028], ["C", "2i", 0.3435, 0.3121, 0.1403], ["C", "2i", 0.3405, 0.8318, 0.1316], ["C", "2i", 0.4219, 0.1178, 0.8237], ["O", "2i", 0.2468, 0.8726, 0.0516], ["O", "2i", 0.3205, 0.7129, 0.4089], ["O", "2i", 0.47, 0.1304, 0.4181], ["N", "2i", 0.118, 0.0339, 0.8753], ["N", "2i", 0.2236, 0.1876, 0.1125], ["N", "2i", 0.2414, 0.7406, 0.1808], ["N", "2i", 0.3571, 0.7737, 0.5131], ["H", "2i", 0.0393, 0.9622, 0.4035], ["H", "2i", 0.0375, 0.4386, 0.1037], ["H", "2i", 0.0459, 0.3509, 0.7991], ["H", "2i", 0.0586, 0.3533, 0.617], ["H", "2i", 0.0629, 0.2854, 0.922], ["H", "2i", 0.1139, 0.7207, 0.8105], ["H", "2i", 0.1793, 0.0274, 0.2525], ["H", "2i", 0.2103, 0.5605, 0.9808], ["H", "2i", 0.2624, 0.3898, 0.3284], ["H", "2i", 0.35, 0.4235, 0.5428], ["H", "2i", 0.3299, 0.7018, 0.2368], ["H", "2i", 0.3572, 0.1341, 0.6474], ["H", "2i", 0.4058, 0.7996, 0.7356], ["H", "2i", 0.4254, 0.0918, 0.9909], ["S", "2i", 0.4884, 0.5182, 0.8176]], "relaxed_in": "r²SCAN+rVV10", "starting_structure": "a measured one from the Crystallography Open Database", "slab": {"atoms": 225, "thickness_A": 15.7, "surface_cell": {"a": 10.33, "b": 14.22, "gamma": 79.8}}}, "values": {"surface_energy_J_per_m2": null, "ionisation_energy_eV": 5.75, "electron_affinity_eV": 4.1, "ionisation_energy_hse06_eV": 6.35, "electron_affinity_hse06_eV": 3.65, "gap_at_face_eV": 1.34, "filled_surface_states_above_valence_top_eV": 0.31, "tensile_surface_stress_averaged_over_directions_N_per_m": 0.1, "outer_atoms_move_out_from_slab_middle_A": {"H": 0.13}, "moment_within_spheres_of_topmost_atoms_μB": {"Cu": 0.65}, "their_moment_within_spheres_in_the_crystal_μB": {"Cu": 0.67}}, "ground_state": {"method": "r²SCAN+rVV10", "program": "dft", "energy_above_hull_meV_per_atom": 301, "magnetic_order": "ferromagnetic", "kind_of_order_is_decided_in_this_method": false}, "notes_on_the_results": {"notes": ["Relaxed in a learned potential, the crystal would itself distort in this face's cell. That may have lowered the surface energy by up to 0.04 J/m², so it isn't given as a value. The slab's free planes may have distorted too, so its other values are less sure.", "Relaxing moves H atoms by up to 1.4 Å, so the values are of a face that has rearranged, and may no longer end as it was cut.", "The remaining notes are on the crystal's structure and ground state.", "The crystal's relaxation moved far from the starting structure.", "Its volume ends 7% smaller than in the measured structure from which it began. The calculation leaves out thermal and zero-point expansion.", "The magnetic order is undecided, since the lowest states are too close to rank with confidence. The spins lie 7.1 Å or more apart and hardly couple, so they would be paramagnetic at all but the lowest temperatures."]}, "run_times": {"this_property": ["The learned potential PET-OMat, first guess at the structure, which DFT may not use (75 atoms): 40 s on 4 vCPUs (Intel Xeon).", "The learned potential PET-OMat, screening and relaxations of candidate slabs, 6 runs: from 10 s (at most 96 atoms) to 34 min (at most 200 atoms, 10 faces) on 16 vCPUs (AMD EPYC), summing to 62 min.", "r²SCAN+rVV10 single point, 14 runs (spin-polarised): from 25 s (75 atoms, 18 k-points) to 15 min (225 atoms, 12 k-points, cell with vacuum) on 16 vCPUs, summing to 44 min.", "r²SCAN+rVV10 relaxation in a fixed cell, 6 runs (spin-polarised, cell with vacuum): from 4.0 min (150 atoms, 4 k-points, 13 steps) to 25 min (225 atoms, 8 k-points, 16 steps) on 16 vCPUs, summing to 63 min.", "r²SCAN+rVV10 single point with band energies, 4 runs (spin-polarised): from 29 s (75 atoms, 12 k-points, bands at 1 k-point) to 7.5 min (225 atoms, 12 k-points, bands at 17 k-points, cell with vacuum) on 16 vCPUs, summing to 18 min.", "HSE06 single point with band energies (75 atoms, 12 k-points, bands at 3 k-points, spin-polarised): 48 s on 32 vCPUs (AMD EPYC).", "HSE06 single point, 3 runs (150 atoms, spin-polarised, cell with vacuum): from 2.8 min (2 k-points) to 19 min (6 k-points) on 16 vCPUs, summing to 34 min.", "Together these used 59 vCPU-hours.", "These runs were for 3 cuts of its faces together."]}}